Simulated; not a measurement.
{"formula": "Rb9Au3O2", "space_group": "P-3m1", "property": "lattice thermal conductivity", "of": {"temperature_K": 300}, "method": {"name": "harmonic phonons by finite displacements in r²SCAN", "program": "Our DFT code for the forces and phonopy 4.13 for the interpolation, with our own scripts for the force constants and sums", "known_error": "In our tests of r²SCAN, 11 of 136 crystals with a measured structure had an imaginary mode, and in 7 crystals whose lowest mode was at 20i to 73i cm⁻¹, VASP's lay within 9 cm⁻¹ of it."}, "notes": ["The electrons are smeared by 0.15 eV, which weakens any anomaly that comes from the Fermi surface.", "In a metal an imaginary mode can depend on the functional: in our test on a compound without moments, one of about 70i cm⁻¹ in r²SCAN was a real 75 in PBEsol.", "The k-points can move a metal's low modes far: in our tests a denser mesh raised one by half in one metal, and made a large imaginary one real in another.", "The values leave out spin–orbit coupling."], "structure": {"cell": {"a": 7.874, "c": 9.664}, "sites": [["Rb", "3e", 0.5, 0, 0], ["Rb", "6i", 0.1758, 0.8242, 0.3201], ["Au", "1a", 0, 0, 0], ["Au", "2d", "1/3", "2/3", 0.6521], ["O", "2d", "1/3", "2/3", 0.168]], "relaxed_in": "r²SCAN", "starting_structure": "a calculated one from the Alexandria database"}, "values": {"conductivity_W_per_m_K": null}, "ground_state": {"method": "r²SCAN", "program": "our DFT code", "energy_above_hull_meV_per_atom": 25, "magnetic_order": "none"}, "notes_on_the_results": {"notes": ["No conductivity was calculated, since the Boltzmann equation needs every phonon to be real.", "There are imaginary modes at 4 of the 4 wavevectors that were calculated. The lowest calculated mode is 19i cm⁻¹ at A. It has 100% of its kinetic energy on Rb. Rb moves furthest. So the crystal, as calculated, would probably distort at 0 K, unless zero-point motion prevents it. Heat can make such a structure stable, which harmonic phonons can't show."]}, "run_times": {"this_property": ["Our DFT code, r²SCAN single point (14 atoms, 144 k-points): 42 s on 4 vCPUs (Intel Xeon).", "Our DFT code, r²SCAN single point, 95 runs: from 16 s (14 atoms, 288 k-points) to 5.6 min (28 atoms, 144 k-points) on 16 vCPUs, summing to 3.9 h.", "phonopy, phonon spectrum and thermal properties from given force constants (14 atoms): 2 s on 4 vCPUs (Intel Xeon).", "phonopy, phonon density of states from given force constants (14 atoms): 1 s on 4 vCPUs (Intel Xeon).", "Together these used 62 vCPU-hours."]}}